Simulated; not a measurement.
{"property": "core-level binding energies and their shifts (XPS)", "surface": "Mo(110), with half a layer of O in threefold hollows (2×1)", "species": "EtSH (ethanethiol), adsorbed whole. Its S is bonded to 2 Mo of the surface.", "structure_from": "r²SCAN+rVV10 in our DFT code relaxed it, after a search with a learned potential. It's the lowest structure found in which the adsorbate stays whole, but the search also met a lower product of a reaction. In that functional it lies at -1.23 eV from the clean slab and the free adsorbate.", "series": ["Core levels after adsorption of H2S and the thiols, RSH, on Mo(110), with half a layer of O in threefold hollows (2×1), changing the group R", "Core levels after adsorption of ethyl compounds, EtX, on Mo(110), with half a layer of O in threefold hollows (2×1), changing the head group X", "Core levels after adsorption of EtSH on metals with adsorbed O, changing the metal, with its usual cover of O", "Core levels after adsorption of EtSH on the metals, nitrides and oxides that meet in selective deposition, changing the surface"], "slab": "The slab was cut from the bulk crystal, with 4 atomic layers. The lowest 2 are held at the bulk's places. Here its cell has 64 Mo, 8 O, 2 C, S and 6 H in all, on 1.12 nm², which makes 0.89 of the added species per nm². The pattern of O is borrowed from W(110).", "definition": "A binding energy is the energy that takes one electron out of that atom's core shell, with the other electrons relaxed and the nuclei held, as in the main line of an X-ray photoelectron spectrum (XPS). It counts from the Fermi level. For a shift from a gas, the clean face's work function is added. A shift is this line less the other, so that a positive one is a higher binding energy. Its initial-state part is the change in the depth of the shell's Kohn–Sham level without a hole, and its final-state part is the rest, which is negative where the hole is better screened. Satellites, multiplets and vibrations are left out.", "method": "Plane-wave PAW DFT in VASP 6.6.1, in r²SCAN, RPBE and PBEsol, all on that one structure, with a cutoff of 450 eV, real-space projectors, Gaussian smearing of 0.15 eV, a Γ-centred 3×3 mesh, and the Coulomb kernel cut off across the vacuum. The PAW files are Mo_sv, O, C, S_GW and H. Each energy is the difference of two self-consistent total energies, with and without the hole (ΔSCF). The hole is spherical and has no spin, and the rest of the core is frozen. The runs have no spin. The electron goes to the Fermi level. Our own classical correction, for a charge and its mirror image with the calculated dipole, takes out the repulsion of the hole's periodic images. Charges are Bader's, from critic2, and count the hole's own. They're only a rough guide to a shift, since a hole makes its atom's basin swell, and the border between two atoms of one element moves easily. So a species' gain of Bader electrons overstates what the hole draws from the slab, most of all where its atom is bonded to the surface. A bond here is a distance within about 0.4 Å of the sum of two covalent radii.", "scale": "The calculation gives only differences, so each functional is made to match one measured line of each element, which no shift depends on: S 2p3/2 at 170.2 eV in H2S gas (as given by Jolly, 1980); C 1s at 290.84 eV in CH4 gas (as given by Wang and Chong, 2025); Mo 3d5/2 at 227.9 eV from the Fermi level in molybdenum (as given by the X-Ray Data Booklet).", "known_errors": "Our lab check was on faces of metals, clean and with atoms or small molecules. r²SCAN missed 19 measured shifts of the substrate's own top atoms by 0.07 eV on average, or 20% of their mean size (RPBE by 0.06 eV and PBEsol by 0.06 eV), and by 0.1 at most, and had the right sign in 15 of the 15 of 0.2 eV or more. It missed 34 binding energies by 0.20 eV on average, or 0.05% (RPBE by 0.26 eV and PBEsol by 0.27 eV), and by 0.7 at most. In a change of those from one species or surface to another it missed by 0.29 eV, or 23% of the changes' mean size. That met our own marks. It had no case like this one, with such a species on this sort of substrate, so these values' errors may be larger. On the molecules by which we chose the PAW files, r²SCAN's shifts differed on average from those of all-electron PySCF, whose whole core relaxes, by 0.29 eV for S (6%; 6 molecules; 0.05 eV in the final-state part alone), 0.05 eV for C (1%; 10 molecules; 0.03 eV in the final-state part alone) and 0.17 eV for Mo (3%; 4 molecules; 0.04 eV in the final-state part alone). In tests on Al, Cu or Ru, a line moved by 0.02 eV on average and 0.07 at most with the holes twice as far apart, at the same coverage (6 holes, in PBEsol); by 0.01 eV on average and 0.02 at most with a finer k-mesh (6 holes, in PBEsol); by 0.04 eV on average and 0.14 at most with a cutoff of 600 eV and exact projectors (6 holes, in r²SCAN). At the top of a tall species the holes' distance moved one by 0.11 eV. No thicker slab of a metal was tested. No shift of a surface species from a free molecule was checked against measurements, and such a one also has the error of the face's vacuum level. The lines are for this coverage, and include the field of the species in the other cells. In three PBEsol tests outside metals, a quarter of the coverage moved a line by 0.14 to 0.37 eV, or 14 to 27% of the species' change to the vacuum level. A line also depends on its structure: bonds 0.02 Å shorter moved one molecule's Hf 4f by 0.22 eV.", "substrate": {"about": "Its own lines are of a hole in a supercell of 64 atoms of the bulk crystal, at the slab's calculated lattice. The scales' crystals have lattices of their own, so even a pure metal's line can differ a little from the one that sets its scale.", "binding_energy_eV": {"Mo 3d5/2": {"r²SCAN": 227.9, "RPBE": 227.9, "PBEsol": 227.9}}, "clean_face's_work_function_eV": {"r²SCAN": 5.09, "RPBE": 4.9, "PBEsol": 5.16}, "work_function_with_the_species_in_r²SCAN_eV": 4.01}, "lines": [{"line": "S 2p3/2", "atom": "S1", "which_is": "S in EtSH, bonded to H and C, and to 2 Mo of the surface", "atoms_like_it_with_itself": 1, "bond_lengths_ang": {"H": [1.36], "C": [1.83], "surface Mo": [2.45, 2.47]}, "height_over_the_clean_face's_outermost_heavy_atom_ang": 1.0, "binding_energy_eV": {"r²SCAN": 163.88, "RPBE": 163.87, "PBEsol": 163.89}, "shifts": [{"from": "free EtSH's S bonded to H and C", "eV": {"r²SCAN": -0.2, "RPBE": -0.39, "PBEsol": -0.18}, "initial-state_part_in_r²SCAN_eV": 3.03, "final-state_part_in_r²SCAN_eV": -3.23}], "in_r²SCAN": {"bader_charge_without_and_with_the_hole_e": [-0.14, -0.28], "species'_gain_of_bader_electrons_with_the_hole": 0.74, "correction_for_the_hole's_images_already_included_eV": -0.01}}, {"line": "C 1s", "atom": "C2", "which_is": "C in EtSH, bonded to 2 H, C and S", "atoms_like_it_with_itself": 1, "bond_lengths_ang": {"H": [1.09, 1.09], "C": [1.51], "S": [1.83]}, "height_over_the_clean_face's_outermost_heavy_atom_ang": 2.3, "binding_energy_eV": {"r²SCAN": 285.45, "RPBE": 285.43, "PBEsol": 285.43}, "shifts": [{"from": "free EtSH's C bonded to 2 H, C and S", "eV": {"r²SCAN": -1.0, "RPBE": -1.14, "PBEsol": -0.99}, "initial-state_part_in_r²SCAN_eV": 1.63, "final-state_part_in_r²SCAN_eV": -2.63}], "in_r²SCAN": {"bader_charge_without_and_with_the_hole_e": [-0.1, -1.08], "species'_gain_of_bader_electrons_with_the_hole": 0.64, "correction_for_the_hole's_images_already_included_eV": -0.06}}, {"line": "C 1s", "atom": "C3", "which_is": "C in EtSH, bonded to 3 H and C", "atoms_like_it_with_itself": 1, "bond_lengths_ang": {"H": [1.09, 1.09, 1.09], "C": [1.51]}, "height_over_the_clean_face's_outermost_heavy_atom_ang": 2.9, "doubt": "With a hole in every cell the work function is under 2 eV, so the species probably draws too many electrons. In one such test, putting the holes twice as far apart cut those by 30%, and the line by 0.11 eV.", "binding_energy_eV": {"r²SCAN": 285.4, "RPBE": 285.45, "PBEsol": 285.34}, "shifts": [{"from": "free EtSH's C bonded to 3 H and C", "eV": {"r²SCAN": -0.4, "RPBE": -0.5, "PBEsol": -0.42}, "initial-state_part_in_r²SCAN_eV": 1.33, "final-state_part_in_r²SCAN_eV": -1.73}], "in_r²SCAN": {"bader_charge_without_and_with_the_hole_e": [0.06, -1.11], "species'_gain_of_bader_electrons_with_the_hole": 0.44, "correction_for_the_hole's_images_already_included_eV": -0.19}}, {"line": "Mo 3d5/2", "atom": "Mo4", "which_is": "surface Mo bonded to 2 O and 10 Mo, and to S of the species", "atoms_like_it_with_itself": 1, "bond_lengths_ang": {"O": [2.05, 2.11], "Mo": "2.64 to 3.21", "species S": [2.47]}, "height_over_the_clean_face's_outermost_heavy_atom_ang": -1.0, "binding_energy_eV": {"r²SCAN": 228.34, "RPBE": 228.3, "PBEsol": 228.3}, "shifts": [{"from": "the substrate's own line", "eV": {"r²SCAN": 0.45, "RPBE": 0.4, "PBEsol": 0.4}, "initial-state_part_in_r²SCAN_eV": 0.52, "final-state_part_in_r²SCAN_eV": -0.07}], "in_r²SCAN": {"bader_charge_without_and_with_the_hole_e": [0.71, 0.25], "correction_for_the_hole's_images_already_included_eV": 0.0}}, {"line": "Mo 3d5/2", "atom": "Mo5", "which_is": "surface Mo bonded to O and 10 Mo, and to S of the species", "atoms_like_it_with_itself": 1, "bond_lengths_ang": {"O": [2.08], "Mo": "2.64 to 3.19", "species S": [2.45]}, "height_over_the_clean_face's_outermost_heavy_atom_ang": -1.1, "binding_energy_eV": {"r²SCAN": 228.14, "RPBE": 228.09, "PBEsol": 228.09}, "shifts": [{"from": "the substrate's own line", "eV": {"r²SCAN": 0.24, "RPBE": 0.19, "PBEsol": 0.19}, "initial-state_part_in_r²SCAN_eV": 0.37, "final-state_part_in_r²SCAN_eV": -0.13}], "in_r²SCAN": {"bader_charge_without_and_with_the_hole_e": [0.49, 0.04], "correction_for_the_hole's_images_already_included_eV": 0.0}}], "agreement_of_the_functionals": {"shifts_whose_sign_they_agree_on": 5, "shifts_whose_sign_they_disagree_on": 0, "their_mean_span": "0.11 eV, or 24% of the shifts' mean size"}, "clean_face's_top_atoms'_binding_energies_in_r²SCAN_eV": ["Mo bonded to 2 O and 10 Mo, 1.1 Å deep: 228.29", "Mo bonded to O and 10 Mo, 1.2 Å deep: 228.05", "Mo bonded to 14 Mo, 3.4 Å deep: 228.01"], "structure": {"about": "In Å, with z along the outward normal. The atoms with lines are numbered, and the rest of the species and the slab's nearest atoms follow.", "cell_ang": [[10.891, 0.0, 0.0], [-3.63, 10.268, 0.0], [0.0, 0.0, 22.0]], "atoms": ["S1 0.00 0.00 0.00", "C2 0.06 1.33 1.25", "C3 -1.29 1.60 1.88", "Mo4 -1.39 -0.14 -2.04", "Mo5 1.25 -0.10 -2.10", "H -1.18 2.38 2.63", "H -2.01 1.93 1.13", "H -1.69 0.70 2.36", "H 0.46 2.19 0.71", "H 0.82 1.01 1.97", "H -0.23 -1.06 0.81", "O -2.89 0.79 -1.00", "O 2.76 0.79 -0.98", "O -1.96 -1.89 -1.00", "O 1.74 3.32 -1.01", "Mo 2.13 -2.64 -2.19", "Mo -2.31 2.40 -2.14", "Mo 0.38 -1.41 -4.37", "Mo 2.23 1.15 -4.35", "Mo -0.50 -2.76 -2.14", "Mo -0.51 1.13 -4.37", "Mo 0.30 2.53 -2.23", "Mo -2.33 -1.43 -4.37", "Mo 4.08 -0.18 -2.15", "Mo -4.23 -0.07 -2.22", "O 3.56 -1.81 -1.01", "O -3.72 3.34 -1.02", "Mo 3.16 2.38 -2.16", "Mo -3.34 -2.63 -2.23", "Mo 3.11 -1.41 -4.34", "Mo -3.22 1.13 -4.35"]}, "run_times": ["the ground state of a slab in VASP, in PBEsol and then RPBE and then r²SCAN (81 atoms): 3,385 s on 16 vCPUs (AMD EPYC).", "a core hole of a slab in VASP, in PBEsol and then RPBE and then r²SCAN, 5 runs (81 atoms): 2,639 to 3,976 s each on 16 vCPUs (AMD EPYC, Intel Xeon)."]}